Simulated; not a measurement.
{"formula": "Li2PbBeO4", "space_group": "I-4", "property": "electric field gradients and quadrupole couplings", "method": {"name": "r²SCAN", "program": "dft", "known_error": "In our tests on 74 crystals, 83 quadrupole couplings of various elements lay typically 10% from the measured ones, and within 25% four times in five, though small ones can be far off."}, "notes": ["The gradients are for atoms at rest. Vzz is the tensor's principal value of largest size. A coupling is the size of eQVzz/h, for the isotope's tabulated quadrupole moment Q (Stone, IAEA, INDC(NDS)-0833, 2021). A site's number counts its element's sites in the structure's order.", "Spin–orbit coupling is left out, which can move the gradients at and beside Pb. In our tests it moved some heavy elements' by next to nothing, and Bi's in Bi₂Se₃ by over half.", "We haven't compared a gradient at Pb with measurement, so the known error doesn't cover it.", "The remaining notes are on the crystal's structure and ground state.", "The gap in r²SCAN is typically 20 to 30% too narrow, by our tests."], "structure": {"cell": {"a": 4.514, "c": 8.403}, "sites": [["Li", "2a", 0, 0, 0], ["Li", "2c", 0, 0.5, 0.25], ["Pb", "2b", 0, 0, 0.5], ["Be", "2d", 0, 0.5, 0.75], ["O", "8g", 0.205, 0.2691, 0.8573]], "relaxed_in": "r²SCAN", "starting_structure": "a calculated one from the Alexandria database"}, "values": {"sites": {"Li1": {"Vzz_1e21_V_per_m2": -0.09, "asymmetry": 0.0, "Vzz_axis": "along c", "isotope": "7Li", "quadrupole_coupling_size_MHz": 0.087, "highest_NQR_line_MHz": 0.044}, "Li2": {"Vzz_1e21_V_per_m2": 0.24, "asymmetry": 0.0, "Vzz_axis": "along c", "isotope": "7Li", "quadrupole_coupling_size_MHz": 0.23, "highest_NQR_line_MHz": 0.115}, "Pb": {"Vzz_1e21_V_per_m2": -2.07, "asymmetry": 0.0}, "Be": {"Vzz_1e21_V_per_m2": 0.06, "asymmetry": 0.0, "isotope": "9Be", "quadrupole_coupling_size_MHz": 0.076, "highest_NQR_line_MHz": 0.038}, "O": {"Vzz_1e21_V_per_m2": 11.5, "asymmetry": 0.31, "isotope": "17O", "quadrupole_coupling_size_MHz": 7.11, "highest_NQR_line_MHz": 2.1}}}, "ground_state": {"method": "r²SCAN", "program": "dft", "energy_above_hull_meV_per_atom": 58, "magnetic_order": "none"}, "run_times": {"this_property": ["r²SCAN single point with electric field gradients (8 atoms, 432 k-points): 15 s on 4 vCPUs (Intel Xeon)."]}}